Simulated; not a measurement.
{"formula": "NiPt7Cu4", "space_group": "P-3m1", "property": "Bader charges", "method": {"name": "r²SCAN, with Bader's analysis of the density", "program": "our DFT code", "known_error": "In our tests on over 100 crystals, our DFT code's and VASP's mean charges of an element differed by 0.01 e in the median, and by about 0.3 e at most, in perchlorates, where our DFT code's match a calculation with all the electrons."}, "notes": ["Sites are numbered by element in the order of the structure's list, and are given only where an element's atoms differ by 0.05 e or more.", "A Bader charge is not an oxidation state: in a salt it's usually smaller, and in an alloy it also counts how the atoms share the space.", "Our own script averages the atoms' charges, and gives any maximum of the density on a bond between two like atoms of a non-metal or metalloid to those atoms.", "Electrons between the atoms, as in an electride, count as an atom's unless the density has a maximum there.", "The values leave out spin–orbit coupling.", "The remaining notes are on the crystal's structure and ground state.", "r²SCAN can give a metal moments that are too large, or that the real one lacks, and can choose the wrong order."], "caution": "The crystal's structure or ground state is in some doubt; see the notes after the results.", "values": {"mean_charges_e": {"Ni": 0.44, "Pt": -0.26, "Cu": 0.35}, "charges_of_unlike_sites_e": {"Pt1": -0.33, "Pt2": -0.19, "Pt3": -0.36, "Pt4": -0.19}, "mean_basin_volumes_Å3": {"Ni": 10.4, "Pt": 16.1, "Cu": 10.8}}, "structure": {"cell": {"a": 2.721, "c": 25.979}, "sites": [["Ni", "1a", 0, 0, 0], ["Pt", "1b", 0, 0, 0.5], ["Pt", "2c", 0, 0, 0.2432], ["Pt", "2d", "1/3", "2/3", 0.0799], ["Pt", "2d", "1/3", "2/3", 0.3369], ["Cu", "2d", "1/3", "2/3", 0.5819], ["Cu", "2d", "1/3", "2/3", 0.8376]], "relaxed_in": "r²SCAN", "starting_structure": "a calculated one from the Alexandria database"}, "ground_state": {"method": "r²SCAN", "program": "our DFT code", "energy_above_hull_meV_per_atom": 23, "magnetic_order": "ferromagnetic", "kind_of_order_is_decided_in_this_method": false}, "notes_on_the_results": {"notes": ["The remaining notes are on the crystal's structure and ground state.", "The magnetic order is undecided, since the lowest states are too close to rank with confidence."]}, "run_times": {"this_property": ["Our DFT code, r²SCAN single point with Bader charges (12 atoms, 648 k-points, spin-polarised): 27 s on 16 vCPUs (AMD EPYC)."]}}